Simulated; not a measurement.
{"material": "amorphous SiO₂/largely crystalline HfO₂ with an oxide layer of 75% Ag and 25% Be", "family": "dipole layers between amorphous silica and largely crystalline hafnia", "design": {"dopant": "Be", "codopant": "Ag", "share": 75}, "added_cations_1e14_per_cm2": {"Ag": 5.44, "Be": 1.81}, "method": "Learned potentials made this structure. NEP89 quenched the two films, and PET-MAD relaxed them, and then, with every mass set to 25 u, melted the middle of the stack at 5000 K, held it at 3200 K for 4.5 ps, cooled it to 1400 K in 9 ps and then to 100 K, and relaxed it. r²SCAN at 500 eV (PAW, Γ point, dipole correction) then relaxed it for up to 12 steps, towards 0.12 eV/Å. Atoms tagged 0 stayed where the potentials put them, and those tagged 2 moved as one body. The undoped stacks' and crystalline oxides' values were calculated beforehand in the DFT code, with the same PAW files. A threshold shift is the vacuum step of a blank, which is the same stack with a layer of HfO₂, less this stack's.", "check_against_measurements": "This method missed its check: for six elements, differences between mean shifts were 0.32 V off, where 0.25 was allowed and predicting no change gives 0.44. That supports a large change's direction, and not its size. The other quantities are unchecked. No measured shift was compared for Ag. No measured shift was compared for Be.", "limits": "There is no silicon channel, gate metal or fixed charge, and the layer was put at the interface by hand. The potentials have no explicit long-range electrostatics. PET-MAD's energies favour large dipoles more than r²SCAN's do, so it probably exaggerates differences between layers. The slab's free faces can set its gap. The melt's height is fixed by an assumed volume for each oxide, which the added thickness mostly repeats.", "note": "This is one small glass. Its step scatters from glass to glass by 0.6 to 1.2 V, depending on the layer, so only the mean of many is a prediction. A state's shares are as the DFT code divides it among the atoms, and another division would give other shares.", "zero_of_the_shifts": "The blank only adds HfO₂ to HfO₂, which should shift nothing, yet its vacuum step lies 0.26 ± 0.05 V from that of the stack with no layer, for an unknown cause. So the zero of these shifts is unsure by about that much, and those from the blank were mostly more negative than the measured ones.", "threshold_shift_of_all_cells_V": {"mean": -0.872, "standard_error": 0.078, "cells": 122, "mean_from_the_stack_with_no_layer": -0.612}, "r2SCAN": {"vacuum_step_hafnia_less_silica_eV": 1.014, "slab_gap_eV": 1.579, "highest_filled_state_shares": {"Si": 0.0, "O": 0.46, "Hf": 0.05, "Ag": 0.5, "Be": 0.0}, "lowest_empty_state_shares": {"Si": 0.07, "O": 0.43, "Hf": 0.01, "Ag": 0.48, "Be": 0.0}, "threshold_shift_V": -2.54, "largest_force_left_eV_per_angstrom": 0.099, "dopants": {"Ag": {"effective_coordination_number": 3.46, "oxygen_bond_angstrom": 2.341, "share_of_its_oxygens_on_Si": 0.57, "share_of_its_oxygens_on_Hf": 0.67}, "Be": {"effective_coordination_number": 3.44, "oxygen_bond_angstrom": 1.596, "share_of_its_oxygens_on_Si": 0.6, "share_of_its_oxygens_on_Hf": 0.4}}, "Si_O_Si_bridges": 42, "oxygens_on_one_Si": 12, "O_O_bonds": 0}, "structure_from_the_learned_potentials": {"cell_angstrom": [10.5, 10.5, 28.0], "elements": "Si Si O O Si O Si O Si Si O O O O O O Si O O Si O O Si O O O O O Si O O O O Si O O Si Si O O Si O Si Si O O Si Si O O O O O O Si O O O O O O O Si O O Si O Si Si O O Si O O O Hf Hf O Hf Hf O Hf Hf O O O O O O Hf O O O O O O O O O Hf Hf O O O Hf Hf O O O Hf O O O O Hf O Hf O O Hf Hf O Hf Hf Hf Hf O O O O O Hf O Hf O O O O O Hf O O O Hf O O O Ag Ag Ag Ag Be Ag Ag O Be O", "tags": "1010111100011110001000011011000000011001111000111010100111000110000100011122122211121221221112212221211211121222212111221211212111222211212111221111111111111", "positions_angstrom": [[10.036, 6.254, 12.787], [3.743, 7.962, 6.184], [7.08, 8.649, 12.336], [6.683, 7.696, 8.079], [5.828, 6.564, 14.729], [1.243, 7.747, 9.569], [6.937, 10.115, 11.696], [2.71, 5.636, 9.239], [7.82, 4.75, 7.237], [2.595, 2.684, 7.513], [5.491, 1.182, 6.35], [10.264, 4.744, 12.225], [7.234, 2.837, 16.261], [4.551, 2.837, 12.649], [6.214, 9.888, 10.26], [7.615, 5.301, 8.755], [2.109, 6.927, 8.493], [10.08, 1.79, 8.35], [6.421, 6.714, 10.556], [6.416, 6.373, 8.963], [4.412, 10.348, 8.312], [3.906, 3.559, 7.832], [4.159, 0.345, 6.776], [8.307, 0.457, 11.561], [6.536, 6.232, 13.23], [9.396, 4.462, 7.073], [4.305, 1.061, 10.704], [3.544, 0.384, 13.264], [6.806, 7.455, 6.467], [1.114, 6.364, 7.361], [6.284, 1.548, 8.847], [2.072, 2.208, 8.949], [2.573, 7.153, 5.332], [4.028, 4.717, 8.953], [5.128, 5.672, 8.3], [2.124, 3.418, 11.702], [0.091, 8.876, 9.265], [6.64, 1.864, 7.281], [7.368, 5.939, 6.211], [3.669, 5.45, 12.539], [0.088, 1.176, 14.314], [9.953, 9.237, 10.697], [9.887, 0.129, 11.58], [9.496, 8.738, 6.539], [3.752, 9.564, 5.884], [1.523, 3.654, 6.84], [4.518, 1.214, 12.33], [0.8, 1.253, 9.278], [4.4, 4.114, 10.388], [0.493, 5.216, 5.144], [8.777, 6.756, 11.801], [6.892, 3.44, 7.004], [10.397, 0.075, 13.094], [9.544, 8.254, 8.1], [1.056, 6.641, 5.769], [0.973, 7.035, 12.737], [0.973, 10.182, 8.824], [0.268, 1.258, 10.797], [3.296, 7.754, 7.748], [2.926, 1.389, 6.623], [8.011, 1.134, 6.884], [1.451, 0.847, 15.121], [3.59, 3.99, 11.84], [10.473, 7.84, 5.587], [5.292, 7.533, 5.851], [9.605, 1.288, 6.856], [10.063, 10.273, 6.474], [5.268, 0.48, 9.533], [0.107, 3.94, 6.136], [7.954, 8.522, 5.997], [10.096, 2.412, 5.747], [7.185, 7.052, 11.996], [6.818, 7.706, 15.389], [0.245, 3.677, 16.409], [1.831, 3.915, 21.039], [8.55, 0.414, 22.421], [1.403, 5.189, 17.562], [4.549, 7.419, 20.846], [3.304, 0.416, 22.431], [5.964, 2.165, 21.32], [1.776, 6.245, 15.871], [3.08, 10.249, 15.137], [2.493, 6.436, 14.051], [9.801, 3.918, 20.835], [10.404, 0.992, 17.811], [9.8, 0.417, 20.839], [4.6, 2.169, 22.797], [0.591, 9.3, 19.126], [4.549, 0.42, 20.843], [0.717, 5.666, 21.321], [10.23, 6.579, 17.204], [5.661, 9.476, 18.998], [9.849, 9.013, 16.458], [9.798, 7.417, 20.836], [1.83, 7.418, 21.041], [3.619, 1.17, 18.319], [9.848, 2.168, 22.795], [7.408, 9.167, 22.845], [7.407, 5.662, 22.85], [9.121, 2.408, 16.998], [5.964, 9.166, 21.323], [2.167, 8.506, 14.865], [5.641, 2.619, 18.742], [2.157, 2.166, 22.856], [5.633, 0.621, 17.912], [8.729, 7.317, 15.932], [0.354, 5.429, 19.251], [2.158, 9.166, 22.855], [4.938, 0.209, 16.061], [3.302, 7.416, 22.432], [7.079, 0.416, 21.029], [4.55, 3.923, 20.845], [1.829, 0.416, 21.042], [1.593, 2.331, 19.3], [0.717, 2.166, 21.324], [8.386, 7.991, 18.436], [8.932, 6.007, 18.793], [6.522, 5.586, 19.148], [9.849, 9.162, 22.795], [8.553, 7.412, 22.422], [6.613, 4.348, 17.497], [7.406, 2.163, 22.844], [1.302, 8.073, 16.735], [1.682, 0.456, 18.597], [0.716, 9.165, 21.324], [9.222, 9.783, 18.253], [7.08, 3.916, 21.03], [7.77, 0.634, 17.81], [8.51, 3.878, 18.28], [2.368, 9.787, 17.085], [7.076, 7.414, 21.037], [3.302, 3.916, 22.432], [9.848, 5.663, 22.792], [8.552, 3.913, 22.42], [7.925, 5.827, 16.961], [3.201, 4.305, 17.831], [4.599, 5.667, 22.807], [9.461, 6.517, 14.297], [2.156, 5.666, 22.852], [3.54, 3.01, 19.164], [9.26, 1.246, 15.242], [4.361, 7.144, 14.486], [4.601, 9.168, 22.801], [5.962, 5.664, 21.328], [0.268, 2.688, 13.76], [1.638, 4.583, 14.067], [5.754, 5.239, 15.71], [2.824, 7.133, 11.287], [3.749, 8.263, 18.886], [5.872, 3.239, 14.473], [6.104, 7.508, 17.88], [0.717, 3.705, 14.914], [9.179, 4.56, 10.363], [7.011, 0.623, 14.973], [2.21, 7.027, 18.134], [1.01, 3.798, 12.743], [6.029, 0.604, 12.622]]}, "structure_after_r2SCAN": {"cell_angstrom": [10.5, 10.5, 28.0], "elements": "Si Si O O Si O Si O Si Si O O O O O O Si O O Si O O Si O O O O O Si O O O O Si O O Si Si O O Si O Si Si O O Si Si O O O O O O Si O O O O O O O Si O O Si O Si Si O O Si O O O Hf Hf O Hf Hf O Hf Hf O O O O O O Hf O O O O O O O O O Hf Hf O O O Hf Hf O O O Hf O O O O Hf O Hf O O Hf Hf O Hf Hf Hf Hf O O O O O Hf O Hf O O O O O Hf O O O Hf O O O Ag Ag Ag Ag Be Ag Ag O Be O", "tags": "1010111100011110001000011011000000011001111000111010100111000110000100011122122211121221221112212221211211121222212111221211212111222211212111221111111111111", "positions_angstrom": [[9.996, 6.19, 12.72], [3.743, 7.962, 6.184], [7.062, 8.624, 12.318], [6.683, 7.696, 8.079], [5.749, 6.493, 14.655], [1.255, 7.758, 9.559], [6.911, 10.091, 11.689], [2.714, 5.637, 9.229], [7.82, 4.75, 7.237], [2.595, 2.684, 7.513], [5.491, 1.182, 6.35], [10.181, 4.661, 12.176], [7.177, 2.728, 16.118], [4.44, 2.76, 12.625], [6.216, 9.866, 10.233], [7.615, 5.301, 8.755], [2.109, 6.927, 8.493], [10.08, 1.79, 8.35], [6.376, 6.717, 10.539], [6.416, 6.373, 8.963], [4.412, 10.348, 8.312], [3.906, 3.559, 7.832], [4.159, 0.345, 6.776], [8.284, 0.431, 11.554], [6.487, 6.173, 13.162], [9.396, 4.462, 7.073], [4.265, 1.022, 10.666], [3.474, 0.238, 13.163], [6.806, 7.455, 6.467], [1.114, 6.364, 7.361], [6.284, 1.548, 8.847], [2.072, 2.208, 8.949], [2.573, 7.153, 5.332], [4.028, 4.717, 8.953], [5.128, 5.672, 8.3], [2.058, 3.382, 11.592], [0.098, 8.875, 9.26], [6.64, 1.864, 7.281], [7.368, 5.939, 6.211], [3.618, 5.388, 12.478], [0.076, 1.079, 14.259], [9.92, 9.214, 10.666], [9.86, 0.087, 11.568], [9.496, 8.738, 6.539], [3.752, 9.564, 5.884], [1.523, 3.654, 6.84], [4.444, 1.141, 12.302], [0.799, 1.251, 9.288], [4.394, 4.07, 10.365], [0.493, 5.216, 5.144], [8.739, 6.711, 11.726], [6.892, 3.44, 7.004], [10.4, -0.047, 13.055], [9.544, 8.254, 8.1], [1.056, 6.641, 5.769], [0.948, 6.929, 12.606], [0.978, 10.183, 8.816], [0.235, 1.228, 10.789], [3.296, 7.754, 7.748], [2.926, 1.389, 6.623], [8.011, 1.134, 6.884], [1.449, 0.79, 15.057], [3.528, 3.93, 11.793], [10.473, 7.84, 5.587], [5.292, 7.533, 5.851], [9.605, 1.288, 6.856], [10.063, 10.273, 6.474], [5.272, 0.47, 9.532], [0.107, 3.94, 6.136], [7.954, 8.522, 5.997], [10.096, 2.412, 5.747], [7.163, 7.026, 11.981], [6.746, 7.619, 15.319], [0.184, 3.531, 16.295], [1.725, 3.745, 20.915], [8.445, 0.244, 22.297], [1.331, 5.032, 17.467], [4.443, 7.25, 20.721], [3.198, 0.246, 22.306], [5.859, 1.996, 21.196], [1.756, 6.114, 15.805], [3.008, 10.086, 15.069], [2.423, 6.356, 13.996], [9.696, 3.748, 20.711], [10.304, 0.846, 17.729], [9.694, 0.247, 20.714], [4.494, 1.999, 22.673], [0.498, 9.134, 18.989], [4.444, 0.25, 20.719], [0.612, 5.496, 21.196], [10.168, 6.424, 17.086], [5.592, 9.323, 18.902], [9.784, 8.895, 16.371], [9.693, 7.247, 20.712], [1.724, 7.248, 20.916], [3.527, 1.024, 18.188], [9.742, 1.999, 22.671], [7.302, 8.997, 22.72], [7.302, 5.492, 22.726], [9.046, 2.263, 16.907], [5.859, 8.996, 21.198], [2.043, 8.382, 14.76], [5.555, 2.463, 18.609], [2.051, 1.996, 22.732], [5.525, 0.454, 17.823], [8.647, 7.213, 15.881], [0.248, 5.243, 19.122], [2.052, 8.997, 22.731], [4.856, 0.038, 15.961], [3.196, 7.246, 22.308], [6.974, 0.246, 20.905], [4.444, 3.754, 20.721], [1.724, 0.246, 20.918], [1.512, 2.184, 19.165], [0.611, 1.996, 21.2], [8.291, 7.827, 18.232], [8.836, 5.831, 18.664], [6.477, 5.434, 19.012], [9.743, 8.992, 22.671], [8.448, 7.242, 22.298], [6.517, 4.212, 17.374], [7.301, 1.994, 22.72], [1.208, 7.918, 16.681], [1.599, 0.307, 18.496], [0.61, 8.995, 21.2], [9.124, 9.643, 18.167], [6.974, 3.746, 20.906], [7.676, 0.498, 17.671], [8.418, 3.723, 18.165], [2.275, 9.646, 16.974], [6.971, 7.244, 20.913], [3.196, 3.746, 22.307], [9.743, 5.493, 22.668], [8.447, 3.743, 22.296], [7.862, 5.652, 16.812], [3.144, 4.155, 17.714], [4.494, 5.497, 22.683], [9.428, 6.47, 14.216], [2.051, 5.497, 22.727], [3.457, 2.856, 19.044], [9.224, 1.123, 15.144], [4.298, 7.118, 14.377], [4.496, 8.999, 22.677], [5.857, 5.494, 21.204], [0.226, 2.573, 13.649], [1.566, 4.492, 13.974], [5.64, 5.152, 15.595], [2.935, 7.225, 11.316], [3.618, 8.144, 18.795], [5.854, 3.09, 14.384], [5.947, 7.349, 17.771], [0.662, 3.589, 14.817], [9.07, 4.468, 10.372], [6.973, 0.426, 14.993], [2.099, 6.864, 18.084], [0.952, 3.723, 12.665], [5.975, 0.577, 12.575]]}, "run_times": ["melt and quench of 2 cells with the learned potential PET-MAD, 64 runs (157 atoms): 2,013 to 5,368 s each on 4 vCPUs (AMD EPYC, Intel Xeon).", "r²SCAN relaxation, 124 runs (157 atoms): 107 to 749 s each on 16 vCPUs (AMD EPYC, Intel Xeon).", "HSE06 single point, 4 runs (157 atoms): 592 to 692 s each on 16 vCPUs (AMD EPYC)."]}